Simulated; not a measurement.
{"molecule": "LaCp2H", "what": "How bis(cyclopentadienyl)hydridolanthanum ionises, takes up an electron and breaks into ions, in the gas", "formula": "C10H11La", "ligands": {"Cp": "cyclopentadienyl"}, "about": "Each species is calculated as one molecule in vacuum, in its lowest form found. Molecules are chosen to fill series, and some have never been made.", "series": ["The ions of MCp2H, in the gas", "The ions of LaHX2, in the gas", "The ions of LaCp2X, in the gas", "The ions of LaCp₃₋ₙHₙ, in the gas", "Ions by the loss of Cp from MCp2H, in the gas", "Ions by the loss of X from LaHX2, in the gas", "Ions by the loss of Cp from LaCp2X, in the gas", "Ions by the loss of H from MCp2H, in the gas", "Ions by the loss of H from LaHX2, in the gas", "Ions by the loss of X from LaCp2X, in the gas"], "method": {"program": "PySCF 2.15.1, with density fitting. Our own code converges most of its orbitals, by direct minimisation, moves the atoms, and does some of its sums in a faster order.", "structures": "Relaxed in ωB97X-D3(BJ) and def2-TZVP (def2-SVP on C and H past 12 atoms), with core potentials beyond Kr, and with diffuse s and p functions for an anion. Differences of its forces gave the harmonic vibrations. Hirshfeld's charges and spins rest on spherical, spin-restricted Hartree–Fock atoms in their ground configurations, with fractional fillings.", "search": "A neutral's shapes, conformers and spins were searched with the learned potential OrbMol-v2, and then with DFT. Each ion was relaxed in its likely spins, first in def2-SVP, from the neutral's structure, from forms that the potential proposed and, with up to 8 atoms, from stretched and bent ones. It's the lowest form that any start reached, even if its bonds changed. Other isomers weren't searched for, and may lie lower.", "energies": "Differences of single points on those structures, with all electrons and scalar relativity (X2C), in x2c-TZVPPall with diffuse s, p and d functions (on H, x2c-TZVPall with a diffuse s). Each electronic state is the lowest found in ωB97X-D3(BJ), and the other methods start from it. Open shells are unrestricted, and so is a singlet where that was found to lower it. The main method is ωB97M-V, whose VV10 term is added after convergence, and B2GP-PLYP is a double hybrid. Each species has the spin that is lowest in ωB97M-V, unless all three other functionals put another lower. PBE0, and r²SCAN more so, tend to spread a hole or an extra electron too widely, which makes such ions too stable. An anion counts only if it holds its electron, in ωB97M-V and at its own structure, since the energy of one that doesn't depends on the basis.", "shared_terms": "Every method's value includes the same spin–orbit shift, from two-component X2C with Boettger's screening, in a split-valence basis, with 30% exact and 70% non-collinear Slater exchange, whose spin part is scaled where a transition metal's spin would otherwise change. In tests that scaling itself lowered a state by up to 0.14 eV (2% of an ionisation energy), and which states had it isn't recorded. The shift can also miss much of a degenerate level's lowering, which matters most in small radicals of heavy metals. Adiabatic values and thresholds are for 0 K, with the same unscaled zero-point energies. Vertical ones have none. An affinity is positive where the anion lies below the neutral.", "neutrals_whose_search_was_refined_in_PBE0-D3(BJ)_in_dft": ["LaCp2H", "Cp", "LaCp2"]}, "checks_against_measurements": ["On 24 measured vertical ionisation energies of transition metals' compounds (d⁰ and d¹⁰ halides and oxides, metallocenes and two carbonyls), ωB97M-V is off by a mean of 0.22 eV (2.3%), which passes the limit of 5% that was set beforehand, as do its trends. It had no case like this one, so this counts as unchecked.", "On 23 measured adiabatic ionisation energies of transition metals' compounds (small oxides, carbonyls, Cp compounds and three monofluorides), ωB97M-V is off by a mean of 0.22 eV (2.9%), which passes the limit of 5% that was set beforehand, as do its trends. It had no case like this one, so this counts as unchecked.", "On 36 measured adiabatic electron affinities of transition metals' compounds (mostly oxides and carbonyls, with only two halides), ωB97M-V is off by a mean of 0.20 eV (9.8%), which passes the limit of 12% that was set beforehand, as do its trends. It had no case like this one, so this counts as unchecked.", "On 14 measured vertical detachment energies (two thirds of them of metal halides' closed-shell anions), ωB97M-V is off by a mean of 0.13 eV (2.7%), but that is too few to judge. It gave no value for 1 more. Its mean signed error is -2.0%, and its largest is 0.22 eV. Its differences between related molecules are 17% off, and 5 of the 5 that are clearly not zero have the right sign. The other methods' mean errors are PBE0-D3(BJ) 11.1% on 14, r²SCAN-D4 15.0% on 14, B2GP-PLYP-D3(BJ) 5.4% on 14, CCSD(T) 1.2% on 14.", "On 16 measured thresholds of dissociative ionisation (of halomethanes, three hydrides and three carbonyls), ωB97M-V is off by a mean of 0.25 eV (2.1%), which passes the limit of 3% that was set beforehand, as do its trends. It had no case like this one, so this counts as unchecked.", "Vertical affinities and the other thresholds have no check of their own."], "check_of_the_search": "120 of these molecules, of up to 25 atoms, were drawn at random and calculated again from other starts, with twice the search. Of 63 main-group ones, 59 kept their ionisation energies and adiabatic affinity within 0.05 eV (about 0.5% of an ionisation energy), and in 1 a value changed by over 0.2 eV or only one search found the ion. Of 57 with a transition metal, 54 kept their ionisation energies and adiabatic affinity within 0.05 eV (about 0.5% of an ionisation energy), and in none a value changed by over 0.2 eV or only one search found the ion.", "check_in_a_second_code": "Psi4 1.11 repeated ωB97M-V's single points for 56 small molecules drawn at random, from its own first guess and with no search for the electronic state. Of 99 adiabatic ionisation energies and affinities, 88 agree within 0.02 eV (about 0.2% of an ionisation energy, or 1% of an affinity), and 9 differ by over 0.1 eV. In 8 of those Psi4's total energies are the higher, as they would be if it stopped in a higher state. The median difference is 0.3 meV. ", "doubts": ["Some of these results are doubtful; see the notes after them."], "ionisation": {"vertical_ionisation_energy": {"eV": {"ωB97M-V": 8.02, "PBE0-D3(BJ)": 7.62, "r²SCAN-D4": 7.44, "B2GP-PLYP-D3(BJ)": 7.76}, "agreement": "They agree on its sign, and span 0.58 eV (7% of ωB97M-V's).", "of_which_eV": {"spin–orbit": 0.0}}, "adiabatic_ionisation_energy": {"the_ion_is": "rearranged", "eV": {"ωB97M-V": 6.58, "PBE0-D3(BJ)": 6.32, "r²SCAN-D4": 6.34, "B2GP-PLYP-D3(BJ)": 6.52}, "agreement": "They agree on its sign, and span 0.26 eV (4% of ωB97M-V's).", "of_which_eV": {"zero-point": 0.15, "spin–orbit": 0.0}}, "the_ion's_relaxation_from_the_neutral's_structure_in_ωB97M-V_eV": -1.58, "the_orbital_that_is_emptied_in_ωB97M-V": {"percent_on": {"H 1s": 58, "La 5d": 15, "C 2p": 14, "La 6s": 8}, "rms_radius_Å": 1.8, "without_that_electron_it_is_a": "doublet"}, "notes": ["LaCp2H⁺ has 1 new C–H contact at a bonding distance (1.13 Å).", "A spectrum is unlikely to show the adiabatic value, since that form is so unlike the neutral, and a barrier may lie between them.", "In the search's def2-SVP, the lowest form with the neutral's bonds is a doublet 1.1 eV higher, which may not be a minimum."]}, "attachment": {"vertical_electron_affinity": {"eV": {"ωB97M-V": 0.27, "PBE0-D3(BJ)": 0.43, "r²SCAN-D4": 0.5, "B2GP-PLYP-D3(BJ)": 0.37}, "agreement": "They agree on its sign, and span 0.23 eV (85% of ωB97M-V's).", "of_which_eV": {"spin–orbit": 0.0}}, "adiabatic_electron_affinity": {"eV": {"ωB97M-V": 0.39, "PBE0-D3(BJ)": 0.54, "r²SCAN-D4": 0.61, "B2GP-PLYP-D3(BJ)": 0.49}, "agreement": "They agree on its sign, and span 0.22 eV (56% of ωB97M-V's).", "of_which_eV": {"zero-point": 0.04, "spin–orbit": 0.0}}, "anion's_vertical_detachment_energy": {"eV": {"ωB97M-V": 0.39, "PBE0-D3(BJ)": 0.54, "r²SCAN-D4": 0.59, "B2GP-PLYP-D3(BJ)": 0.49}, "agreement": "They agree on its sign, and span 0.20 eV (51% of ωB97M-V's).", "of_which_eV": {"spin–orbit": 0.0}}, "the_ion's_relaxation_from_the_neutral's_structure_in_ωB97M-V_eV": -0.08, "the_extra_electron's_orbital_in_the_relaxed_anion_in_ωB97M-V": {"percent_on": {"La 5d": 40, "La 6s": 28, "C 2p": 8, "beyond the free atoms' filled and partly filled shells": 23}, "rms_radius_Å": 3.0, "without_that_electron_it_is_a": "singlet"}}, "breaking": {"a_threshold_is": "The least energy that an electron has to bring, for two parts at rest in their lowest forms. An ion can appear later than that, since no barrier or rate of breaking is calculated, and attachment happens only at the molecule's resonances, which aren't calculated either. A negative threshold means that the step gives out energy. To break a bond into neutrals or an ion pair, an electron usually has to excite the molecule first, which can take several eV more than the energy given. Only the breaks that are listed were calculated, and another, such as one within a ligand or the loss of H2 or HX, may need less.", "breaks": [{"parts": [{"species": "LaCpH", "name": "(cyclopentadienyl)hydridolanthanum", "spins": {"LaCpH": "doublet", "LaCpH⁺": "singlet", "LaCpH⁻": "singlet"}, "in_ωB97M-V_eV": {"adiabatic ionisation energy": 4.88, "adiabatic electron affinity": 0.56}}, {"species": "Cp", "name": "cyclopentadienyl radical", "spins": {"Cp": "doublet", "Cp⁺": "triplet", "Cp⁻": "singlet"}, "in_ωB97M-V_eV": {"adiabatic ionisation energy": 8.32, "adiabatic electron affinity": 1.78}}], "thresholds": [{"bond dissociation energy at 0 K": "LaCp2H → LaCpH + Cp", "eV": {"ωB97M-V": 4.47, "PBE0-D3(BJ)": 4.22, "r²SCAN-D4": 4.09, "B2GP-PLYP-D3(BJ)": 4.55}, "agreement": "They agree on its sign, and span 0.46 eV (10% of ωB97M-V's).", "of_which_eV": {"zero-point": -0.17, "spin–orbit": 0.0}}, {"dissociative ionisation": "e⁻ + LaCp2H → LaCpH⁺ + Cp + 2 e⁻", "eV": {"ωB97M-V": 9.35, "PBE0-D3(BJ)": 9.19, "r²SCAN-D4": 9.13, "B2GP-PLYP-D3(BJ)": 9.5}, "agreement": "They agree on its sign, and span 0.37 eV (4% of ωB97M-V's).", "of_which_eV": {"zero-point": -0.12, "spin–orbit": 0.0}, "dissociation_energy_of_LaCp2H⁺_into_these_in_ωB97M-V_eV": 2.77}, {"dissociative ionisation": "e⁻ + LaCp2H → LaCpH + Cp⁺ + 2 e⁻", "eV": {"ωB97M-V": 12.78, "PBE0-D3(BJ)": 12.46, "r²SCAN-D4": 12.29, "B2GP-PLYP-D3(BJ)": 12.74}, "agreement": "They agree on its sign, and span 0.49 eV (4% of ωB97M-V's).", "of_which_eV": {"zero-point": -0.09, "spin–orbit": 0.0}, "dissociation_energy_of_LaCp2H⁺_into_these_in_ωB97M-V_eV": 6.2}, {"dissociative attachment": "e⁻ + LaCp2H → LaCpH⁻ + Cp", "eV": {"ωB97M-V": 3.91, "PBE0-D3(BJ)": 3.64, "r²SCAN-D4": 3.49, "B2GP-PLYP-D3(BJ)": 3.97}, "agreement": "They agree on its sign, and span 0.48 eV (12% of ωB97M-V's).", "of_which_eV": {"zero-point": -0.19, "spin–orbit": 0.0}, "dissociation_energy_of_LaCp2H⁻_into_these_in_ωB97M-V_eV": 4.29}, {"dissociative attachment": "e⁻ + LaCp2H → LaCpH + Cp⁻", "eV": {"ωB97M-V": 2.68, "PBE0-D3(BJ)": 2.49, "r²SCAN-D4": 2.41, "B2GP-PLYP-D3(BJ)": 2.72}, "agreement": "They agree on its sign, and span 0.31 eV (12% of ωB97M-V's).", "of_which_eV": {"zero-point": -0.16, "spin–orbit": 0.0}, "dissociation_energy_of_LaCp2H⁻_into_these_in_ωB97M-V_eV": 3.07}, {"ion pair": "e⁻ + LaCp2H → LaCpH⁺ + Cp⁻ + e⁻", "eV": {"ωB97M-V": 7.57, "PBE0-D3(BJ)": 7.45, "r²SCAN-D4": 7.44, "B2GP-PLYP-D3(BJ)": 7.67}, "agreement": "They agree on its sign, and span 0.23 eV (3% of ωB97M-V's).", "of_which_eV": {"zero-point": -0.12, "spin–orbit": 0.0}}]}, {"parts": [{"species": "LaCp2", "name": "bis(cyclopentadienyl)lanthanum", "spins": {"LaCp2": "doublet", "LaCp2⁺": "singlet", "LaCp2⁻": "singlet"}, "in_ωB97M-V_eV": {"adiabatic ionisation energy": 4.52, "adiabatic electron affinity": 0.39}}, {"species": "H", "name": "hydrogen atom", "spins": {"H": "doublet", "H⁺": "singlet", "H⁻": "singlet"}, "in_ωB97M-V_eV": {"adiabatic ionisation energy": 13.45, "adiabatic electron affinity": 0.76}}], "thresholds": [{"bond dissociation energy at 0 K": "LaCp2H → LaCp2 + H", "eV": {"ωB97M-V": 3.02, "PBE0-D3(BJ)": 2.76, "r²SCAN-D4": 2.76, "B2GP-PLYP-D3(BJ)": 2.83}, "agreement": "They agree on its sign, and span 0.26 eV (9% of ωB97M-V's).", "of_which_eV": {"zero-point": -0.14, "spin–orbit": 0.01}}, {"dissociative ionisation": "e⁻ + LaCp2H → LaCp2⁺ + H + 2 e⁻", "eV": {"ωB97M-V": 7.54, "PBE0-D3(BJ)": 7.38, "r²SCAN-D4": 7.48, "B2GP-PLYP-D3(BJ)": 7.42}, "agreement": "They agree on its sign, and span 0.16 eV (2% of ωB97M-V's).", "of_which_eV": {"zero-point": -0.1, "spin–orbit": 0.01}, "dissociation_energy_of_LaCp2H⁺_into_these_in_ωB97M-V_eV": 0.96}, {"dissociative ionisation": "e⁻ + LaCp2H → LaCp2 + H⁺ + 2 e⁻", "eV": {"ωB97M-V": 16.47, "PBE0-D3(BJ)": 16.4, "r²SCAN-D4": 16.37, "B2GP-PLYP-D3(BJ)": 16.4}, "agreement": "They agree on its sign, and span 0.10 eV (1% of ωB97M-V's).", "of_which_eV": {"zero-point": -0.14, "spin–orbit": 0.01}, "dissociation_energy_of_LaCp2H⁺_into_these_in_ωB97M-V_eV": 9.89}, {"dissociative attachment": "e⁻ + LaCp2H → LaCp2⁻ + H", "eV": {"ωB97M-V": 2.63, "PBE0-D3(BJ)": 2.29, "r²SCAN-D4": 2.25, "B2GP-PLYP-D3(BJ)": 2.38}, "agreement": "They agree on its sign, and span 0.38 eV (14% of ωB97M-V's).", "of_which_eV": {"zero-point": -0.17, "spin–orbit": -0.03}, "dissociation_energy_of_LaCp2H⁻_into_these_in_ωB97M-V_eV": 3.02}, {"dissociative attachment": "e⁻ + LaCp2H → LaCp2 + H⁻", "eV": {"ωB97M-V": 2.26, "PBE0-D3(BJ)": 2.18, "r²SCAN-D4": 2.08, "B2GP-PLYP-D3(BJ)": 2.32}, "agreement": "They agree on its sign, and span 0.24 eV (11% of ωB97M-V's).", "of_which_eV": {"zero-point": -0.14, "spin–orbit": 0.01}, "dissociation_energy_of_LaCp2H⁻_into_these_in_ωB97M-V_eV": 2.64}, {"ion pair": "e⁻ + LaCp2H → LaCp2⁺ + H⁻ + e⁻", "eV": {"ωB97M-V": 6.78, "PBE0-D3(BJ)": 6.79, "r²SCAN-D4": 6.8, "B2GP-PLYP-D3(BJ)": 6.91}, "agreement": "They agree on its sign, and span 0.13 eV (2% of ωB97M-V's).", "of_which_eV": {"zero-point": -0.1, "spin–orbit": 0.01}}]}], "notes": ["In ωB97M-V the lowest dissociative ionisation here is e⁻ + LaCp2H → LaCp2⁺ + H + 2 e⁻, at 7.54 eV. It's the lowest in the other methods too.", "In ωB97M-V the lowest dissociative attachment here is e⁻ + LaCp2H → LaCp2 + H⁻, at 2.26 eV. It's the lowest in the other methods too."]}, "structures": [{"species": "LaCp2H", "spin": "singlet", "in_ωB97X-D3(BJ)": {"parts": [{"part": "La", "count": 1, "Hirshfeld_charge_e": 0.64}, {"part": "Cp", "count": 2, "distances_Å": {"La–C": [2.749, 2.767, 2.779, 2.795, 2.799]}, "Hirshfeld_charge_e": -0.17}, {"part": "H", "count": 1, "distances_Å": {"La–H": 2.157}, "Hirshfeld_charge_e": -0.29}], "angles_degrees": {"Cp–La–Cp": [132], "Cp–La–H": [105]}, "zero_point_energy_eV": 4.699, "atoms_Å": "La 0.000 0.000 0.000; C -0.700 -1.268 2.395; C 0.558 -1.825 2.042; C 1.535 -0.806 2.156; C 0.880 0.382 2.576; C -0.501 0.092 2.732; H -1.654 -1.798 2.430; H 0.748 -2.866 1.772; H 2.606 -0.919 1.979; H 1.361 1.340 2.781; H -1.274 0.793 3.046; C 0.700 0.971 -2.529; C 0.648 2.110 -1.691; C 1.712 2.013 -0.758; C 2.432 0.820 -1.031; C 1.805 0.174 -2.124; H 0.025 0.761 -3.361; H -0.085 2.914 -1.748; H 1.959 2.747 0.012; H 3.325 0.475 -0.507; H 2.139 -0.752 -2.598; H -1.849 1.111 0.014"}}, {"species": "LaCp2H⁺", "spin": "doublet", "⟨S²⟩_in_ωB97M-V": 0.76, "starts_relaxed": {"by the learned potential": 18, "by DFT": 2}, "in_ωB97X-D3(BJ)": {"parts": [{"part": "La", "count": 1, "Hirshfeld_charge_e": 0.87, "Hirshfeld_spin": 0.33}, {"part": "Cp", "count": 1, "distances_Å": {"La–C": [2.601, 2.721, 2.739, 2.762, 2.801]}, "Hirshfeld_charge_e": 0.09, "Hirshfeld_spin": 0.61}, {"part": "Cp", "count": 1, "distances_Å": {"La–C": [2.69, 2.696, 2.718, 2.726, 2.745]}, "Hirshfeld_charge_e": -0.02, "Hirshfeld_spin": 0.03}, {"part": "H", "count": 1, "distances_Å": {"La–H": 2.663}, "Hirshfeld_charge_e": 0.07, "Hirshfeld_spin": 0.03}], "angles_degrees": {"Cp–La–Cp": [132], "Cp–La–H": [52, 128]}, "zero_point_energy_eV": 4.848, "atoms_Å": "La 0.000 0.000 0.000; C -0.826 -1.100 2.348; C 0.554 -1.297 2.420; C 1.222 -0.036 2.452; C 0.267 0.993 2.389; C -1.115 0.381 2.498; H -1.586 -1.881 2.415; H 1.054 -2.268 2.450; H 2.302 0.102 2.525; H 0.472 2.056 2.526; H -1.616 0.620 3.458; C 0.453 1.255 -2.399; C 0.496 2.277 -1.415; C 1.639 2.054 -0.601; C 2.298 0.890 -1.078; C 1.561 0.397 -2.189; H -0.280 1.172 -3.205; H -0.193 3.120 -1.334; H 1.981 2.695 0.213; H 3.238 0.485 -0.699; H 1.835 -0.460 -2.811; H -1.854 0.783 1.744"}}, {"species": "LaCp2H⁻", "spin": "doublet", "⟨S²⟩_in_ωB97M-V": 0.75, "starts_relaxed": {"by the learned potential": 26, "by DFT": 3}, "in_ωB97X-D3(BJ)": {"parts": [{"part": "La", "count": 1, "Hirshfeld_charge_e": 0.15, "Hirshfeld_spin": 0.8}, {"part": "Cp", "count": 2, "distances_Å": {"La–C": [2.788, 2.799, 2.824, 2.837, 2.842]}, "Hirshfeld_charge_e": -0.43, "Hirshfeld_spin": 0.1}, {"part": "H", "count": 1, "distances_Å": {"La–H": 2.21}, "Hirshfeld_charge_e": -0.3, "Hirshfeld_spin": 0.0}], "angles_degrees": {"Cp–La–Cp": [126], "Cp–La–H": [103]}, "zero_point_energy_eV": 4.661, "atoms_Å": "La 0.000 0.000 0.000; C -0.639 -1.102 2.541; C 0.651 -1.609 2.244; C 1.561 -0.523 2.263; C 0.832 0.654 2.579; C -0.526 0.293 2.759; H -1.563 -1.683 2.575; H 0.895 -2.649 2.024; H 2.635 -0.582 2.075; H 1.247 1.660 2.675; H -1.348 0.974 2.984; C 0.783 1.192 -2.460; C 0.621 2.272 -1.560; C 1.639 2.179 -0.578; C 2.441 1.047 -0.883; C 1.913 0.439 -2.049; H 0.141 0.965 -3.313; H -0.173 3.019 -1.592; H 1.786 2.864 0.259; H 3.313 0.708 -0.321; H 2.295 -0.460 -2.536; H -1.916 1.101 -0.011"}}], "notes_on_the_results": {"doubts": ["The triplet of LaCp2⁻ lies too close to its singlet to be sure of its spin.", "In ωB97M-V, LaCp2⁻ is a mixture of spins (⟨S²⟩ is 0.59, against 0.00 for a pure singlet), and no energy is corrected for that."]}, "run_times": ["ωB97X-D3(BJ) relaxations of a neutral species, with its vibrations, and its single points in four functionals and with spin–orbit coupling, and its ions at that structure, its Hartree–Fock orbitals and its dipole in small fields, in PySCF, 2 runs (21 to 22 atoms): 1,214 to 1,890 s each on 16 vCPUs (AMD EPYC).", "search over the ions' shapes, conformers and spins, with the learned potential OrbMol-v2, 4 runs (10 to 22 atoms): 28 to 221 s each on 4 vCPUs (AMD EPYC).", "ωB97X-D3(BJ) relaxations of a cation, with its vibrations, and its single points in four functionals and with spin–orbit coupling, in PySCF, 2 runs (21 to 22 atoms): 877 to 1,367 s each on 16 vCPUs (AMD EPYC).", "ωB97X-D3(BJ) relaxations of an anion, with its vibrations, and its single points in four functionals and with spin–orbit coupling, in PySCF, 2 runs (21 to 22 atoms): 1,749 to 1,825 s each on 16 vCPUs (AMD EPYC).", "search over shapes, conformers and spins, with the learned potential OrbMol-v2 (12 atoms): 23 s on 4 vCPUs (AMD EPYC).", "ωB97X-D3(BJ) relaxations of a neutral species, with its vibrations, and its single points in four functionals and with spin–orbit coupling, and its ions at that structure, its Hartree–Fock orbitals and its dipole in small fields, in PySCF (12 atoms): 1,506 s on 8 vCPUs (Intel Xeon).", "ωB97X-D3(BJ) relaxations of a cation, with its vibrations, and its single points in four functionals and with spin–orbit coupling, in PySCF (12 atoms): 636 s on 8 vCPUs (Intel Xeon).", "ωB97X-D3(BJ) relaxations of an anion, with its vibrations, and its single points in four functionals and with spin–orbit coupling, in PySCF (12 atoms): 1,639 s on 8 vCPUs (Intel Xeon).", "ωB97X-D3(BJ) relaxations of a neutral species, with its vibrations, and its single points in four functionals and with spin–orbit coupling, and its ions at that structure, its Hartree–Fock orbitals and its dipole in small fields, in PySCF, 2 runs (1 to 10 atoms): 6 to 519 s each on 4 vCPUs (AMD EPYC).", "ωB97X-D3(BJ) relaxations of a cation, with its vibrations, and its single points in four functionals and with spin–orbit coupling, in PySCF, 2 runs (1 to 10 atoms): 4 to 537 s each on 4 vCPUs (AMD EPYC).", "ωB97X-D3(BJ) relaxations of an anion, with its vibrations, and its single points in four functionals and with spin–orbit coupling, in PySCF, 2 runs (1 to 10 atoms): 4 to 441 s each on 4 vCPUs (AMD EPYC)."]}